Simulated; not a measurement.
{"formula": "SrY2S4", "space_group": "Pnma", "property": "Seebeck coefficient against doping and temperature", "of": {"carriers": "electrons"}, "method": {"name": "Boltzmann equation at a constant relaxation time, on r²SCAN's bands with spin–orbit coupling", "program": "The DFT code and BoltzTraP2 26.3.1", "known_error": "In our only tests with gaps over 1 eV in r²SCAN, on three oxides and TiCoSb, whose gaps reach 2.2 eV, it fell short of all 14 measured coefficients, typically by a third. Our checks add no k-points between the lines that a note describes, so a value can occasionally be off by several times what they show, above all where many bands cross near an edge, as in a supercell."}, "notes": ["Each mass is that of one parabolic band with as many electrons and the same conductivity or Seebeck coefficient.", "The values without an axis are for grains of all orientations side by side.", "While one sign of carrier conducts, the coefficient depends on how the relaxation time changes with energy, and not on its length. The second set of values has scattering in proportion to the density of states, which in doped crystals missed measurements by more, nearly always falling short, and sometimes had the wrong sign.", "The highest power factor is sought among the dopings of 10¹⁷ to 10²¹ per cm³ that give the coefficient the carriers' own sign, and leave the Fermi level within 0.5 eV of the gap.", "Doping only moves the Fermi level in the static crystal's bands, which is crude at 10²¹ per cm³. Phonon drag and polarons are left out, and whether the crystal can be so doped or so heated isn't calculated.", "The remaining notes are on the crystal's structure and ground state.", "The gap in r²SCAN is typically 20 to 30% too narrow, by our tests."], "structure": {"cell": {"a": 12.039, "b": 3.992, "c": 14.347}, "sites": [["Sr", "4c", 0.2419, 0.25, 0.162], ["Y", "4c", 0.0666, 0.25, 0.3894], ["Y", "4c", 0.0817, 0.25, 0.8994], ["S", "4c", 0.0866, 0.25, 0.578], ["S", "4c", 0.2933, 0.25, 0.8257], ["S", "4c", 0.3707, 0.25, 0.5275], ["S", "4c", 0.4763, 0.25, 0.2842]], "relaxed_in": "r²SCAN", "starting_structure": "a calculated one from the Materials Project"}, "values": {"net_doping_per_cm3": [1e+18, 1e+19, 1e+20, 1e+21], "seebeck_coefficient_microvolt_per_K": {"300 K": [-436, -243, -87, -21], "600 K": [-528, -332, -151, -45], "900 K": [-583, -385, -197, -69]}, "seebeck_coefficient_with_scattering_by_density_of_states_microvolt_per_K": {"300 K": [-389, -199, -56, 1], "600 K": [-477, -281, -107, 3], "900 K": [-527, -330, -144, -3]}, "seebeck_coefficient_by_axis_microvolt_per_K": {"a": {"300 K": [-434, -242, -86, -15], "600 K": [-526, -329, -148, -37], "900 K": [-578, -380, -191, -57]}, "b": {"300 K": [-436, -243, -87, -25], "600 K": [-528, -332, -152, -52], "900 K": [-586, -388, -202, -80]}, "c": {"300 K": [-437, -244, -88, -14], "600 K": [-529, -332, -151, -30], "900 K": [-579, -382, -192, -47]}}, "conductivity_over_relaxation_time_1e18_per_ohm_m_s": {"300 K": [0.049, 0.48, 4.6, 33], "600 K": [0.047, 0.46, 4.5, 32], "900 K": [0.044, 0.44, 4.3, 31]}, "conductivity_over_relaxation_time_by_axis_1e18_per_ohm_m_s": {"a": {"300 K": [0.024, 0.24, 2.3, 13], "600 K": [0.023, 0.23, 2.2, 14], "900 K": [0.021, 0.21, 2.0, 13]}, "b": {"300 K": [0.083, 0.82, 7.9, 63], "600 K": [0.079, 0.79, 7.6, 62], "900 K": [0.075, 0.75, 7.3, 59]}, "c": {"300 K": [0.039, 0.39, 3.7, 22], "600 K": [0.037, 0.37, 3.6, 22], "900 K": [0.035, 0.35, 3.4, 21]}}, "fermi_level_above_the_conduction_band_bottom_eV": {"300 K": [-0.07, 0.0, 0.11, 0.47], "600 K": [-0.19, -0.07, 0.09, 0.46], "900 K": [-0.33, -0.15, 0.06, 0.43]}, "conductivity_mass_in_electron_masses": {"300 K": [0.58, 0.58, 0.61, 0.86], "600 K": [0.61, 0.61, 0.63, 0.87], "900 K": [0.64, 0.64, 0.66, 0.9]}, "seebeck_mass_in_electron_masses": {"300 K": [0.64, 0.64, 0.66, 0.7], "600 K": [0.65, 0.65, 0.67, 0.76], "900 K": [0.67, 0.67, 0.67, 0.79]}, "highest_power_factor_over_relaxation_time_1e10_W_per_m_K2_s": {"300 K": 3.7, "600 K": 10, "900 K": 18}, "doping_at_that_power_factor_per_cm3": {"300 K": 5e+19, "600 K": 1e+20, "900 K": 2e+20}, "seebeck_coefficient_at_that_power_factor_microvolt_per_K": {"300 K": -128, "600 K": -136, "900 K": -143}, "gap_of_these_bands_eV": 2.23}, "ground_state": {"method": "r²SCAN", "program": "dft", "energy_above_hull_meV_per_atom": 0, "magnetic_order": "none"}, "notes_on_the_results": {"notes": ["The bands have a gap of 2.23 eV, against a gap of 2.23 eV without spin–orbit coupling.", "The sums count the calculated bands' states within 1.2 eV of the band edges, with BoltzTraP2's limit on the Fermi function's argument (fd._FD_XMAX) set to 60. For the second set, our script finds the mean squared velocity at each energy in bins of 0.005 meV, on up to eight randomly shifted k-meshes.", "BoltzTraP2 interpolated the bands from 351 k-points that symmetry leaves distinct, and misses further points near the edges by about 1 meV. The crystal's lattice planes lie up to 14.3 Å apart, so each k-point near a band edge was put on a line of 16 across the zone, at right angles to those planes. As a check, the sums were repeated with lines of half as many, and with a Fourier series that is smoother from one line to the next, each time with other random shifts. That changes the given tables of Seebeck coefficients and conductivities by 5% or less, with a coefficient's size taken as at least 86 μV/K and at most 500."]}, "run_times": {"this_property": ["r²SCAN+SOC single point with band energies, 3 runs (28 atoms, 12 k-points): from 44 s (bands at 20 k-points) to 1.9 min (bands at 72 k-points) on 16 vCPUs (AMD EPYC), summing to 4.0 min.", "r²SCAN+SOC single point with band energies, 2 runs (28 atoms, 12 k-points, bands at 118 k-points): 5.6 to 6.3 min each on 16 vCPUs (Intel Xeon).", "BoltzTraP2, band interpolation and Boltzmann transport, 3 runs (28 atoms, 27 bands): from 9 s (186 irreducible k-points) to 18 s (351 irreducible k-points) on 4 vCPUs (AMD EPYC), summing to 43 s.", "Together these used 4.3 vCPU-hours."]}}